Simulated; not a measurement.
{"formula": "SrEr2Se4", "space_group": "Pnma", "property": "electric field gradients and quadrupole couplings", "method": {"name": "r²SCAN+rVV10", "program": "our DFT code", "known_error": "In our tests on 74 crystals, 83 quadrupole couplings of various elements lay typically 10% from the measured ones, and within 25% four times in five, though small ones can be far off."}, "notes": ["The gradients are for atoms at rest. Vzz is the tensor's principal value of largest size. A coupling is the size of eQVzz/h, for the isotope's tabulated quadrupole moment Q (Stone, IAEA, INDC(NDS)-0833, 2021). A site's number counts its element's sites in the structure's order.", "Any hyperfine field from the 4f moments of Er is left out.", "The remaining notes are on the crystal's structure and ground state.", "Er is calculated as trivalent, with its 4f electrons held in the core, so their moment and levels are left out. Its PAW file is pslibrary's, regenerated with an added f projector that was set by agreement with VASP.", "The gap in r²SCAN+rVV10 is typically 20 to 30% too narrow, by our tests."], "values": {"sites": {"Sr": {"Vzz_1e21_V_per_m2": 0.25, "asymmetry": 0.44, "Vzz_axis": "at 60° to its shortest bond (to Se)", "isotope": "87Sr", "quadrupole_coupling_size_MHz": 1.86, "highest_NQR_line_MHz": 0.304}, "Er1": {"Vzz_1e21_V_per_m2": null}, "Er2": {"Vzz_1e21_V_per_m2": null}, "Se1": {"Vzz_1e21_V_per_m2": -3.71, "asymmetry": 0.54}, "Se2": {"Vzz_1e21_V_per_m2": -2.93, "asymmetry": 0.11}, "Se3": {"Vzz_1e21_V_per_m2": -2.75, "asymmetry": 0.03}, "Se4": {"Vzz_1e21_V_per_m2": -4.33, "asymmetry": 0.45}}}, "structure": {"cell": {"a": 12.456, "b": 4.083, "c": 14.763}, "sites": [["Sr", "4c", 0.2402, 0.25, 0.1657], ["Er", "4c", 0.0622, 0.25, 0.3895], ["Er", "4c", 0.0829, 0.25, 0.9021], ["Se", "4c", 0.0904, 0.25, 0.5772], ["Se", "4c", 0.2948, 0.25, 0.83], ["Se", "4c", 0.3709, 0.25, 0.5299], ["Se", "4c", 0.4732, 0.25, 0.2843]], "relaxed_in": "r²SCAN+rVV10", "starting_structure": "a calculated one from the Materials Project"}, "ground_state": {"method": "r²SCAN+rVV10", "program": "our DFT code", "energy_above_hull_meV_per_atom": 0, "magnetic_order_without_4f_moments": "none"}, "notes_on_the_results": {"notes": ["In 10²¹ V/m², Vzz comes out as −4.84 (asymmetry 0.79) at Er1 and +1.39 (asymmetry 0.70) at Er2. That isn't given as a value, since the 4f electrons are frozen as a round shell, which leaves out their own gradient."]}, "run_times": {"this_property": ["Our DFT code, r²SCAN+rVV10 single point with electric field gradients (28 atoms, 81 k-points): 35 s on 16 vCPUs (AMD EPYC)."]}}